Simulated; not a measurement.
{"formula": "Rb2Hg2UBr6", "space_group": "C2/m", "property": "magnetic ground state among collinear orders", "method": {"name": "r²SCAN+rVV10", "program": "dft", "known_error": "On compounds of Ce, Yb and the actinides in our tests, it told rightly whether a magnet has a net moment or is an antiferromagnet in 29 of 41, and gave moments to 30 of 43 that have no magnetic order. Its competing phases and elements may have used any of our builds. Put on one zero, their energies agreed within 0.13 meV per atom in nine of ten, but about one magnetic run in fifty ended in another state."}, "notes": ["The moments are spins alone, and a site's is that within a sphere whose radius is about 0.4 of its atom's shortest bond.", "The values with spin–orbit coupling rest on a further run, with no atom moved and the spins started along c. All the others leave it out. A small change in an actinide's spin doesn't show that the coupling matters little.", "A partly filled 5f shell has several states in r²SCAN, and a calculation can end in one that is up to 0.1 eV per atom above the lowest, with another gap and another ranking of the magnetic orders.", "The moments on uranium are the spins alone, without the orbital moment, which opposes the spin and is usually as large or larger. The real moments on uranium, and their order, may be quite different, or they may vanish.", "r²SCAN puts the filled 5f levels of uranium too high and the empty ones too low, so the real gap may be much wider than r²SCAN's, as it was by 1.5 to 2 eV in our tests of three dioxides.", "With spin–orbit coupling a gap in r²SCAN+rVV10 is usually too narrow, so it needn't be nearer the real one than the gap without."], "caution": "Some of these results are doubtful; see the notes after them.", "values": {"magnetic_order": "antiferromagnetic", "kind_of_order_is_decided_in_this_method": false, "net_moment_μB_per_formula_unit": 0.0, "site_moments_μB": {"U": [1.97, -1.97]}, "with_spin_orbit": {"sizes_of_spin_moments_μB": {"U": 1.83}}, "without_it_on_the_same_k_points": {"sizes_of_spin_moments_μB": {"U": 1.97}}, "list_of_orders": [{"order": "the ground state's order (spins opposed in none of the U–U pairs at 7.75 Å, none at 7.90 Å and all at 8.78 Å)", "energy_meV_per_magnetic_atom": -0.4}, {"order": "spins opposed in all of the U–U pairs at 7.75 Å, none at 7.90 Å and all at 8.78 Å", "energy_meV_per_magnetic_atom": -0.2}, {"order": "spins opposed in all of the U–U pairs at 7.75 Å, all at 7.90 Å and half at 8.78 Å", "energy_meV_per_magnetic_atom": -0.2}, {"order": "spins opposed in all of the U–U pairs at 7.75 Å, none at 7.90 Å and none at 8.78 Å", "energy_meV_per_magnetic_atom": -0.2}, {"order": "parallel spins", "energy_meV_per_magnetic_atom": 0}]}, "structure": {"cell": {"a": 7.904, "b": 15.684, "c": 7.746, "beta": 119.18}, "sites": [["Rb", "4g", 0, 0.3222, 0], ["Hg", "4h", 0, 0.189, 0.5], ["U", "2a", 0, 0, 0], ["Br", "4i", 0.2005, 0, 0.7864], ["Br", "8j", 0.2486, 0.127, 0.2416]], "relaxed_in": "r²SCAN+rVV10", "starting_structure": "a calculated one from the Alexandria database"}, "ground_state": {"method": "r²SCAN+rVV10", "program": "dft", "energy_above_hull_meV_per_atom": 123}, "notes_on_the_results": {"notes": ["By their coarse meshes of k-points, the list's energies can be several meV off.", "The crystal's relaxation moved far from the starting structure.", "The crystal's strongest bonds, judged by their lengths, formed layers before its relaxation, and now form a three-dimensional network.", "The magnetic order is undecided, since the lowest states are too close to rank with confidence. One of them has a net moment of 2.0 μB per formula unit, and the values are for another. Spins are parallel out to 7.92 Å, and opposed in all of the U–U pairs at 8.78 Å and in all at 10.36 Å. The spins form alternating (010) layers, 7.8 Å apart. With its spins parallel, the net moment is 2.00 μB per formula unit, which counts the spin outside the spheres too. The spins lie 7.7 Å or more apart and hardly couple, so they would be paramagnetic at all but the lowest temperatures.", "This is the lowest state found from 11 collinear starts. The list's distances and energies, per U, are from rougher runs with fewer k-points, on the structure relaxed from parallel spins. With the full k-points, and relaxed only where that promised a gain, this state lies 0.4 meV per U below parallel spins. Relaxing this order promised next to no gain, so its structure is the one to which the parallel start relaxed. The list leaves out further states, from −0.2 up."]}}